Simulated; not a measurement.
{"formula": "Ti2NbAlC", "space_group": "P4/mmm", "property": "electric field gradients and quadrupole couplings", "method": {"name": "r²SCAN", "program": "dft", "known_error": "In our tests on 74 crystals, 83 quadrupole couplings of various elements lay typically 10% from the measured ones, and within 25% four times in five, though small ones can be far off."}, "notes": ["The gradients are for atoms at rest. Vzz is the tensor's principal value of largest size. A coupling is the size of eQVzz/h, for the isotope's tabulated quadrupole moment Q (Stone, IAEA, INDC(NDS)-0833, 2021)."], "caution": "Some of these results are doubtful; see the notes after them.", "structure": {"cell": {"a": 4.105, "c": 4.404}, "sites": [["Ti", "2e", 0, 0.5, 0.5], ["Nb", "1a", 0, 0, 0], ["Al", "1c", 0.5, 0.5, 0], ["C", "1b", 0, 0, 0.5]], "relaxed_in": "r²SCAN", "starting_structure": "a calculated one from the Alexandria database"}, "values": {"sites": {"Ti": {"Vzz_1e21_V_per_m2": -12.4, "asymmetry": 0.39, "isotope": "49Ti", "quadrupole_coupling_size_MHz": 74.1, "highest_NQR_line_MHz": 15.6}, "Nb": {"Vzz_1e21_V_per_m2": -21.9, "asymmetry": 0.0, "isotope": "93Nb", "quadrupole_coupling_size_MHz": 169, "highest_NQR_line_MHz": 28.2}, "Al": {"Vzz_1e21_V_per_m2": 0.67, "asymmetry": 0.0, "Vzz_axis": "along c", "isotope": "27Al", "quadrupole_coupling_size_MHz": 2.38, "highest_NQR_line_MHz": 0.714}, "C": {"Vzz_1e21_V_per_m2": 0.51, "asymmetry": 0.0}}}, "ground_state": {"method": "r²SCAN", "program": "dft", "energy_above_hull_meV_per_atom": 109, "magnetic_order": "none"}, "notes_on_the_results": {"notes": ["By Löwdin's projections, Al's p orbital along the axis of Vzz holds 0.88 electrons, and the two across it 0.86 each on average. These counts move charge from anions to cations, so they compare only between sites with like neighbours, and to about 0.03 electron. In our tests an imbalance of under 0.2 electron followed the gradient poorly.", "At Ti, Nb and C, a coarser mesh of k-points may change the gradient by up to a quarter, or by 0.04 × 10²¹ V/m² where it is small."]}, "run_times": {"this_property": ["r²SCAN single point with electric field gradients, 2 runs (5 atoms): 11 s (2,420 k-points) and 17 s (5,096 k-points) on 4 vCPUs (AMD EPYC).", "r²SCAN single point (5 atoms, 1,134 k-points): 10 s on 4 vCPUs (AMD EPYC).", "Together these used 2.5 vCPU-minutes."]}}